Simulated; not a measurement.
{"formula": "C14H21NO2S", "space_group": "P1", "property": "refractive index and optical absorption", "method": {"name": "r²SCAN+rVV10 by independent particles, moved to HSE06's gap, without excitons, local fields, phonons or spin–orbit coupling", "program": "dft", "known_error": "In our tests on three crystals of molecules or rare-gas atoms the refractive index was 6 to 9% too high, partly because their relaxed cells are denser than the measured ones."}, "notes": ["Local fields, which are strong in a molecule or a molecular ion, would lower the index most along its bonds, and can halve the birefringence, though they hardly changed a carbonate's.", "The onsets rest on HSE06's gap, which is too narrow in such crystals, and leave out excitons, which lower a real edge and so take back much of that error, or reverse it. In our two tests, that gap lay 0.3 and 0.4 eV above the measured edge of absorption.", "Coordinates of k are in the reciprocal axes of the conventional cell.", "The remaining notes are on the crystal's structure and ground state.", "In a crystal of molecules, the gap in r²SCAN+rVV10 was typically 35 to 45% narrower than by G₀W₀ in our tests."], "caution": "The crystal's structure or ground state is in some doubt; see the notes after the results.", "values": {"refractive_index_at_long_wavelengths": 1.66, "electronic_permittivity": 2.77, "refractive_index_at_589_nm": 1.69, "refractive_index_at_589_nm_by_polarisation": {"at 46° from c": 1.58, "at 29° from a": 1.72, "at 39° from b": 1.76}, "birefringence_at_long_wavelengths": 0.157, "birefringence_at_589_nm": 0.18, "abbe_number": 35, "onset_of_direct_absorption_at_1_per_μm_eV": 5.03, "onset_above_band_gap_eV": 0.04, "onset_of_direct_absorption_at_10_per_μm_eV": 5.16, "direct_absorption_at_589_nm_per_μm": 0, "efficiency_of_an_ideal_solar_cell_0.5_μm_thick_by_direct_absorption_percent": 0.0}, "structure": {"cell": {"a": 6.982, "b": 10.086, "c": 10.76, "alpha": 110.33, "beta": 102.71, "gamma": 96.06}, "sites": [["C", "1a", 0, 0, 0], ["C", "1a", 0.0022, 0.0066, 0.1448], ["C", "1a", 0.0579, 0.3723, 0.8386], ["C", "1a", 0.143, 0.473, 0.992], ["C", "1a", 0.1127, 0.8948, 0.1785], ["C", "1a", 0.123, 0.1612, 0.2337], ["C", "1a", 0.2025, 0.698, 0.7728], ["C", "1a", 0.208, 0.0804, 0.0128], ["C", "1a", 0.2274, 0.8841, 0.6663], ["C", "1a", 0.278, 0.5539, 0.399], ["C", "1a", 0.2887, 0.185, 0.1651], ["C", "1a", 0.3187, 0.7945, 0.7245], ["C", "1a", 0.3351, 0.9741, 0.6224], ["C", "1a", 0.3676, 0.465, 0.4578], ["C", "1a", 0.3928, 0.6419, 0.357], ["C", "1a", 0.5223, 0.797, 0.7379], ["C", "1a", 0.5383, 0.9734, 0.6357], ["C", "1a", 0.5712, 0.4639, 0.4755], ["C", "1a", 0.5967, 0.6423, 0.3729], ["C", "1a", 0.6122, 0.3222, 0.9785], ["C", "1a", 0.632, 0.8853, 0.6934], ["C", "1a", 0.6838, 0.5531, 0.4336], ["C", "1a", 0.7147, 0.5252, 0.9076], ["C", "1a", 0.7183, 0.7347, 0.324], ["C", "1a", 0.7794, 0.3992, 0.9433], ["C", "1a", 0.7934, -0.0116, 0.165], ["C", "1a", 0.85, 0.2948, 0.8272], ["C", "1a", 0.9755, 0.4529, 0.0599], ["H", "1a", 0.0408, 0.432, 0.771], ["H", "1a", 0.0325, 0.7862, 0.1078], ["H", "1a", 0.0201, 0.2352, 0.2285], ["H", "1a", 0.045, 0.6647, 0.7136], ["H", "1a", 0.0692, 0.8843, 0.6543], ["H", "1a", 0.1508, 0.2954, 0.8015], ["H", "1a", 0.1205, 0.9028, 0.2835], ["H", "1a", 0.1198, 0.5534, 0.3864], ["H", "1a", 0.181, 0.5851, 1.0027], ["H", "1a", 0.2643, 0.6013, 0.7637], ["H", "1a", 0.1986, 0.1365, 0.9418], ["H", "1a", 0.2801, 0.4477, 0.0417], ["H", "1a", 0.266, 0.9078, 0.1693], ["H", "1a", 0.209, 0.7535, 0.8815], ["H", "1a", 0.2606, 0.0432, 0.5784], ["H", "1a", 0.3084, 1.0055, 0.986], ["H", "1a", 0.3219, 0.1422, 0.4012], ["H", "1a", 0.3239, 0.7124, 0.3121], ["H", "1a", 0.3249, 0.2974, 0.1769], ["H", "1a", 0.4262, 0.1605, 0.2163], ["H", "1a", 0.4742, 0.2835, 0.894], ["H", "1a", 0.5785, 0.4899, 0.8223], ["H", "1a", 0.5951, 0.7268, 0.7813], ["H", "1a", 0.5794, 0.3947, 0.0703], ["H", "1a", 0.5805, 0.2887, 0.6819], ["H", "1a", 0.6419, 0.3935, 0.5196], ["H", "1a", 0.6547, 0.2292, 0.9997], ["H", "1a", 0.6493, 0.8247, 0.3167], ["H", "1a", 0.683, 0.6038, 0.9965], ["H", "1a", 0.7079, 0.8788, 0.103], ["H", "1a", 0.731, 0.6716, 0.2214], ["H", "1a", 0.7891, 0.8852, 0.7014], ["H", "1a", 0.7101, 0.0632, 0.1341], ["H", "1a", 0.8318, 0.5808, 0.88], ["H", "1a", 0.842, 0.5517, 0.4478], ["H", "1a", 0.8015, 0.0108, 0.2731], ["H", "1a", 0.87, 0.7786, 0.3925], ["H", "1a", 0.8645, 0.1983, 0.851], ["H", "1a", 0.8838, 0.0553, 0.9673], ["H", "1a", 0.9715, 0.5509, 0.1442], ["H", "1a", 0.9969, 0.3702, 0.1031], ["H", "1a", 0.9612, 0.8891, 0.9242], ["O", "1a", 0.023, 0.3783, 0.4861], ["O", "1a", 0.3273, 0.3332, 0.6239], ["O", "1a", 0.5575, 0.0806, 0.4506], ["O", "1a", 0.8739, 0.0493, 0.5888], ["N", "1a", 0.1962, 0.183, 0.379], ["N", "1a", 0.7107, 0.2507, 0.6897], ["S", "1a", 0.2174, 0.3412, 0.4966], ["S", "1a", 0.6798, 0.0867, 0.5807]], "relaxed_in": "r²SCAN+rVV10", "starting_structure": "a measured one from the Crystallography Open Database"}, "ground_state": {"method": "r²SCAN+rVV10", "program": "dft", "energy_above_hull_meV_per_atom": 135, "magnetic_order": "none"}, "notes_on_the_results": {"notes": ["Every transition is moved up by 0.85 eV, which makes the least direct gap 5.00 eV, as in HSE06. That is also its band gap, to within 0.02 eV.", "The transition across r²SCAN+rVV10's least direct gap, at the zone-boundary point k = (0, 0, 0.5), is forbidden or nearly so: its Kane energy 2|p|²/m is under 0.01 eV. The first transition at that point whose mean Kane energy is 1 eV or more lies 0.28 eV higher.", "Some polarisation reaches 1 per μm at 5.01 eV, and at 5.60 eV all of them do, a spread of 0.60 eV. The first polarisation lies at 39° from b and the last at 60° from b, 63° apart.", "Up to 12 eV, the mean ε₂, smoothed by 0.1 eV, has peaks of 2.3 at 5.3 eV and 2.8 at 6.1 eV.", "The remaining notes are on the crystal's structure and ground state.", "The crystal's relaxation moved far from the starting structure.", "Its volume ends 9% smaller than in the measured structure from which it began. The calculation leaves out thermal and zero-point expansion."]}, "run_times": {"this_property": ["HSE06 single point with band energies (78 atoms, 12 k-points, bands at 7 k-points): 78 s on 32 vCPUs (Intel Xeon).", "r²SCAN+rVV10 single point with independent-particle optics (78 atoms, 36 k-points, 274 bands, k·p interpolation between the k-points): 2.5 min on 16 vCPUs (Intel Xeon).", "r²SCAN+rVV10 single point with independent-particle optics (78 atoms, 36 k-points, 1 k-point for the optics, 113 empty bands): 48 s on 16 vCPUs (AMD EPYC).", "Together these used 95 vCPU-minutes."]}}